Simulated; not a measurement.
{"reaction": "Y(OiPr)3 → Y(OH)(OiPr)2 + propene", "what": "Loss of an alkene from OiPr in triisopropoxoyttrium, in the gas", "ligands": {"OiPr": "isopropoxo", "OH": "hydroxo"}, "about": "Each species is calculated as one uncharged molecule in vacuum, in its lowest form found, whatever its form in a real solid, liquid or vapour. Molecules are chosen to fill series, and some have never been made.", "series": ["Loss of an alkene from OiPr in M(OiPr)3, in the gas", "Loss of an alkene from X in YX3, in the gas"], "method": {"program": "The DFT code, in Gaussian basis sets, with all electrons and scalar relativity (X2C).", "structures": "Shapes, conformers and spins were searched with the learned potential OrbMol-v2. The lowest few of each spin were then relaxed in PBE0-D3(BJ), which also gave the harmonic vibrations. That used x2c-TZVPPall on C and H, and the energies' basis on other atoms.", "energies": "Single points on those structures, each with a search for lower electronic states, in x2c-TZVPPall (quadruple zeta from K on) with added diffuse functions, and with no counterpoise correction. Open shells are unrestricted, and so is a singlet where that lowers it. Each species has the spin that is lowest in ωB97M-V, which is the main method. ωB97M(2) is a double hybrid.", "CCSD(T)": "On restricted Hartree–Fock orbitals, in x2c-TZVPPall, plus MP2's change on going to x2c-QZVPPall with added diffuse functions. Hf to Hg instead have cc-pwCVTZ-PP and cc-pwCVQZ-PP, with core potentials. The valence is correlated, with any shells just under it, and the rest is frozen. It isn't extrapolated to a complete basis.", "thermal_terms": "An ideal gas at 1 bar, of rigid rotors with PBE0-D3(BJ)'s unscaled harmonic vibrations. The entropy of modes under about 100 cm⁻¹ is damped by Grimme's formula. Only one conformer counts, so entropies and free energies of floppy molecules are rough. All the methods share these terms, and the spin–orbit shift.", "charges_and_bond_orders": "Intrinsic charges and spin populations come from the DFT code's own form of intrinsic atomic orbitals, and bond orders are Wiberg–Mayer indices in similar orbitals.", "spin_orbit_coupling": "Its shift is that of self-consistent two-component PBE0, in a triple-zeta basis with spin–orbit core potentials on heavy atoms. A light degenerate radical has its first-order lowering instead, and a free F, Cl or Br atom has its hydride's shift plus that lowering (an atom's from the DFT code's built-in PBE atom)."}, "check_against_measurements": "This kind of step is unchecked, as the check had no such case. On 16 measured enthalpies of reductive elimination (of H2, CH4, SiH4 or a halogen, mostly from groups 13 and 14), ωB97M-V is off by a mean of 11 kJ/mol (3.7%), and passes the marks that were set beforehand.", "check_of_the_search": "Of 139 random reactions that were searched again, with 2.5 times the effort and other random starts, 0 of 263 species and 2 of 32 saddles came out over 4 kJ/mol lower. The largest fall in a barrier was 41 kJ/mol (13%). The reaction enthalpies moved by a mean of 0.1 kJ/mol (0.04%). That leaves out 1 whose repeat hadn't ended.", "products_less_reactants": {"enthalpy_at_298_K_kJ_per_mol": {"ωB97M-V": 61.7, "PBE0-D3(BJ)": 72.8, "r²SCAN-D4": 67.8, "ωB97M(2)": 65.0, "CCSD(T)": 61.4}, "agreement": "The 5 values agree on its sign. They span 11 kJ/mol, or 18% of ωB97M-V's.", "its_parts_kJ_per_mol": {"ωB97M-V electronic energy": 73.0, "spin–orbit shift": 0.0, "PBE0-D3(BJ) zero-point energy": -13.6, "heating to 298 K": 2.4}, "PBE0-D3(BJ)_entropy_at_298_K_J_per_mol_K": 171, "ωB97M-V_Gibbs_energy_at_1_bar_kJ_per_mol": {"298 K": 11, "500 K": -27, "700 K": -64}, "D3(BJ)_dispersion's_part_of_PBE0's_value_kJ_per_mol": 9.1}, "barrier": {"path": "One step, in the reactant's spin, in which a hydrogen moves from the alkyl group's second carbon to the ligand's donor atom, whose bond to that group breaks. No other mechanism was searched, and one may be faster.", "search": "It's the lowest found in 48 tries with the learned potential OrbMol-v2, refined in PBE0-D3(BJ). It was followed downhill to both sides in PBE0-D3(BJ) too.", "check_against_measurements": "This kind of step is unchecked, as the check had no such case. A check on 9 measured activation energies (of β-hydride elimination from alkyls of B, Al and Ga, and of the decay of SiH4, Si2H6 and GeH4) missed its marks, as only 5 gave a saddle in PBE0. With ωB97M-V added for such saddles, 9 of the same cases give one, and ωB97M-V is off by a mean of 10 kJ/mol (6.3%), and most on Si2H6, whose saddle lies under its products. Its changes between like molecules are 83% off, and too few are clear for a verdict.", "from_the_separate_reactants_to_the_saddle_without_tunnelling": {"enthalpy_at_298_K_kJ_per_mol": {"ωB97M-V": 276.6, "PBE0-D3(BJ)": 271.4, "r²SCAN-D4": 262.3, "ωB97M(2)": 279.3, "CCSD(T)": 281.1}, "agreement": "The 5 values agree on its sign. They span 19 kJ/mol, or 7% of ωB97M-V's.", "its_parts_kJ_per_mol": {"ωB97M-V electronic energy": 297.0, "spin–orbit shift": 0.0, "PBE0-D3(BJ) zero-point energy": -21.0, "heating to 298 K": 0.6}, "PBE0-D3(BJ)_entropy_at_298_K_J_per_mol_K": -4, "ωB97M-V_Gibbs_energy_at_1_bar_kJ_per_mol": {"298 K": 278, "500 K": 279, "700 K": 280}, "D3(BJ)_dispersion's_part_of_PBE0's_value_kJ_per_mol": -3.4}, "saddle_in_PBE0-D3(BJ)": {"imaginary_wavenumber_cm⁻¹": 1656, "breaking": [{"bond": "C–H", "length_Å": 1.539, "order": 0.34}, {"bond": "O–C", "length_Å": 1.711, "order": 0.59}], "forming": [{"bond": "O–H", "length_Å": 1.144, "order": 0.47}], "moving_hydrogen's_intrinsic_charge_e": 0.34, "centre's_intrinsic_charge_e": 1.44, "atoms_Å": "Y 0.000 0.000 0.000; C -2.953 -1.893 1.168; C -3.148 -0.463 1.577; C -4.262 0.282 1.059; O -1.928 0.406 0.751; H -3.191 -2.019 0.110; H -1.938 -2.255 1.355; H -3.641 -2.523 1.737; H -2.840 -0.257 2.599; H -2.951 0.836 0.474; H -4.754 0.977 1.730; H -4.924 -0.240 0.374; C 1.136 -3.958 0.778; C 1.776 -2.643 1.188; C 3.169 -2.491 0.602; O 0.965 -1.576 0.801; H 1.731 -4.809 1.116; H 1.052 -4.010 -0.311; H 0.136 -4.046 1.205; H 1.860 -2.633 2.285; H 3.120 -2.508 -0.490; H 3.827 -3.299 0.929; H 3.612 -1.542 0.910; C 2.172 3.066 -1.811; C 1.479 1.865 -2.431; C 2.465 0.959 -3.148; O 0.791 1.151 -1.450; H 1.447 3.701 -1.298; H 2.918 2.734 -1.084; H 2.677 3.665 -2.571; H 0.750 2.233 -3.168; H 2.987 1.493 -3.944; H 3.209 0.581 -2.441; H 1.948 0.105 -3.590"}}, "rates": {"method": "Transition-state theory for this one path, with no tunnelling or recrossing. It's capped where the step or its reverse would outrun the collisions of hard spheres 5 Å across. It's the forward rate alone, in the high-pressure limit, so a small molecule at a reactor's pressure can be far slower, and a surface far faster. The rates aren't checked against measurements, and an error of 10 kJ/mol changes one 8-fold at 300 °C. The methods share their entropies, whose error can be tenfold too, and isn't in the spread.", "200 °C": {"log10_of_the_rate_per_s": {"ωB97M-V": -17.8, "PBE0-D3(BJ)": -17.2, "r²SCAN-D4": -16.2, "ωB97M(2)": -18.1, "CCSD(T)": -18.3}, "spread_across_methods_in_powers_of_ten": 2.1, "in_ωB97M-V": {"set_by": "the saddle", "ΔH_kJ_per_mol": 277, "log10_of_the_prefactor_of_exp(−ΔH/RT)_per_s": 12.9}}, "300 °C": {"log10_of_the_rate_per_s": {"ωB97M-V": -12.4, "PBE0-D3(BJ)": -11.9, "r²SCAN-D4": -11.1, "ωB97M(2)": -12.6, "CCSD(T)": -12.8}, "spread_across_methods_in_powers_of_ten": 1.7, "in_ωB97M-V": {"set_by": "the saddle", "ΔH_kJ_per_mol": 278, "log10_of_the_prefactor_of_exp(−ΔH/RT)_per_s": 13.0}}, "400 °C": {"log10_of_the_rate_per_s": {"ωB97M-V": -8.5, "PBE0-D3(BJ)": -8.1, "r²SCAN-D4": -7.4, "ωB97M(2)": -8.8, "CCSD(T)": -8.9}, "spread_across_methods_in_powers_of_ten": 1.5, "in_ωB97M-V": {"set_by": "the saddle", "ΔH_kJ_per_mol": 278, "log10_of_the_prefactor_of_exp(−ΔH/RT)_per_s": 13.0}}}, "species": [{"species": "Y(OiPr)3", "name": "triisopropoxoyttrium", "formula": "C9H21O3Y", "spin": "singlet", "starts_relaxed": {"by the learned potential": 48, "by DFT, until clearly higher": 2}, "in_PBE0-D3(BJ)": {"bonds_to_the_centre": [{"ligand": "OiPr", "count": 3, "distances_Å": {"Y–O": 2.026}, "bond_order": 0.89, "relaxed_force_constant_N_per_m": 291, "ligand's_intrinsic_charge_e": -0.47}], "angles_degrees": {"O–Y–O": [120]}, "centre's_charge_e": {"intrinsic": 1.41, "Bader": 2.24}, "dipole_moment_D": 0.16, "highest_filled_level_eV": -7.1, "orbital_gap_eV": 5.73, "zero_point_energy_kJ_per_mol": 766.5, "entropy_at_298_K_J_per_mol_K": 629, "strongest_harmonic_infrared_bands_[cm⁻¹,km/mol]": [[545, 180], [1038, 434], [1205, 1063], [2967, 182], [3121, 148]], "atoms_Å": "Y 0.000 0.000 0.000; C -3.781 -1.274 1.225; C -3.213 0.133 1.153; C -4.048 1.026 0.251; O -1.893 0.099 0.715; H -3.795 -1.723 0.228; H -3.165 -1.900 1.874; H -4.801 -1.272 1.614; H -3.233 0.559 2.168; H -3.622 2.030 0.210; H -5.077 1.102 0.609; H -4.065 0.621 -0.764; C 1.578 -3.814 0.651; C 2.138 -2.455 1.034; C 3.506 -2.221 0.415; O 1.255 -1.448 0.655; H 2.234 -4.623 0.982; H 1.472 -3.882 -0.435; H 0.595 -3.961 1.102; H 2.250 -2.431 2.129; H 3.433 -2.255 -0.675; H 4.223 -2.980 0.736; H 3.891 -1.241 0.700; C 0.361 3.565 -2.170; C 1.078 2.237 -2.345; C 2.585 2.397 -2.237; O 0.622 1.314 -1.410; H -0.719 3.427 -2.246; H 0.584 3.983 -1.185; H 0.672 4.287 -2.928; H 0.848 1.857 -3.353; H 2.968 3.082 -2.998; H 2.849 2.795 -1.253; H 3.081 1.433 -2.359"}}, {"species": "Y(OH)(OiPr)2", "name": "hydroxodiisopropoxoyttrium", "formula": "C6H15O3Y", "spin": "singlet", "starts_relaxed": {"by the learned potential": 40, "by DFT, until clearly higher": 3}, "in_PBE0-D3(BJ)": {"bonds_to_the_centre": [{"ligand": "OH", "count": 1, "distances_Å": {"Y–O": 2.029}, "bond_order": 0.9, "relaxed_force_constant_N_per_m": 295, "ligand's_intrinsic_charge_e": -0.5}, {"ligand": "OiPr", "count": 2, "distances_Å": {"Y–O": 2.023}, "bond_order": 0.89, "relaxed_force_constant_N_per_m": 291, "ligand's_intrinsic_charge_e": -0.47}], "angles_degrees": {"O–Y–O": [119, 120, 121]}, "centre's_charge_e": {"intrinsic": 1.44, "Bader": 2.25}, "dipole_moment_D": 0.2, "highest_filled_level_eV": -7.19, "orbital_gap_eV": 5.83, "zero_point_energy_kJ_per_mol": 543.6, "entropy_at_298_K_J_per_mol_K": 536, "strongest_harmonic_infrared_bands_[cm⁻¹,km/mol]": [[265, 150], [604, 257], [1040, 236], [1204, 465], [1230, 201]], "atoms_Å": "Y 0.000 0.000 0.000; O -0.182 -0.740 -1.880; H -0.269 -1.091 -2.759; C 0.766 -3.001 2.815; C -0.342 -1.963 2.770; C -0.316 -1.067 3.997; O -0.239 -1.201 1.611; H 0.675 -3.642 3.695; H 1.740 -2.506 2.852; H 0.734 -3.631 1.925; H -1.305 -2.497 2.756; H 0.635 -0.532 4.048; H -0.437 -1.646 4.915; H -1.119 -0.329 3.947; C -0.564 4.092 0.629; C 0.720 3.279 0.604; C 1.460 3.370 1.928; O 0.442 1.952 0.296; H -1.081 4.015 -0.329; H -1.228 3.716 1.411; H -0.362 5.147 0.827; H 1.370 3.696 -0.181; H 1.716 4.403 2.171; H 0.836 2.970 2.732; H 2.382 2.787 1.890"}}, {"species": "propene", "name": "propene", "formula": "C3H6", "smiles": "C=CC", "spin": "singlet"}], "run_times": ["search over shapes, conformers and spins, with the learned potential OrbMol-v2, 3 runs (9 to 34 atoms): 18 to 155 s each on 4 vCPUs (AMD EPYC).", "PBE0-D3(BJ) relaxations and vibrations, in the DFT code, 2 runs (25 to 34 atoms): 474 to 511 s each on 16 vCPUs (AMD EPYC).", "single points in four functionals, with PBE0's charges and bond orders, in the DFT code, 3 runs (25 to 34 atoms): 133 to 244 s each on 16 vCPUs (AMD EPYC).", "PBE0-D3(BJ) relaxations and vibrations, in the DFT code (9 atoms): 12 s on 4 vCPUs (AMD EPYC).", "single points in four functionals, with PBE0's charges and bond orders, in the DFT code (9 atoms): 27 s on 4 vCPUs (AMD EPYC).", "PBE0 single points without and with spin–orbit coupling, in the DFT code, 2 runs (34 atoms): 37 to 38 s each on 16 vCPUs (AMD EPYC).", "CCSD(T) in a triple-zeta basis, and MP2 in a quadruple-zeta one, in the DFT code, 3 runs (25 to 34 atoms): 29 to 65 s each on one H200.", "PBE0 single points without and with spin–orbit coupling, in the DFT code (25 atoms): 31 s on 8 vCPUs (AMD EPYC).", "PBE0 single points without and with spin–orbit coupling, in the DFT code (9 atoms): 4 s on 4 vCPUs (AMD EPYC).", "CCSD(T) in a triple-zeta basis, and MP2 in a quadruple-zeta one, in the DFT code (9 atoms): 7 s on 8 vCPUs (AMD EPYC).", "search for the saddle point, with the learned potential OrbMol-v2 (34 atoms): 1,012 s on 4 vCPUs (AMD EPYC).", "PBE0-D3(BJ) saddle search and vibrations, in the DFT code (34 atoms): 1,101 s on 16 vCPUs (AMD EPYC)."]}